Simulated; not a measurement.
{"formula": "Fr2LiCrCl6", "space_group": "P-3m1", "property": "band gap", "method": {"name": "HSE06, without phonons or spin–orbit coupling, but for the values that name the coupling", "program": "dft", "known_error": "In our tests on 44 magnetic insulators of 3d metals, HSE06 missed the measured gap, mostly an edge of absorption, by 0.7 eV on average, and was usually too wide."}, "notes": ["Whether the gap is direct is judged in the zone of the magnetic cell, which is twice as large as the crystal's primitive cell and folds its bands.", "Excitations within a partly filled d shell can absorb light far below this gap.", "That is with the moments along c, and is only an estimate, since a magnet's band edges may be other states in the two methods.", "The remaining notes are on the crystal's structure and ground state.", "Nearly all the compounds of Fr from which the hull is built are copies of like elements' compounds, so a missing competing phase is likelier than usual.", "r²SCAN+U+rVV10 can choose the wrong magnetic order, or give one to a crystal that really has none."], "values": {"band_gap_eV": 4.26, "gap_type": "indirect", "least_direct_gap_eV": 4.32, "band_gap_with_spin_orbit_eV": 4.22, "sizes_of_the_largest_moments_within_atomic_spheres_μB": {"Cr": 2.77}}, "structure": {"cell": {"a": 7.225, "c": 6.005}, "sites": [["Fr", "2d", "1/3", "2/3", 0.2391], ["Li", "1a", 0, 0, 0], ["Cr", "1b", 0, 0, 0.5], ["Cl", "6i", 0.1532, 0.8468, 0.7309]], "relaxed_in": "r²SCAN+U+rVV10 (U = 1 eV on Cr)", "starting_structure": "a guess, made by putting other elements into another crystal's structure, with its cell estimated from like compounds, by learned potentials and a fit to DFT's volumes"}, "ground_state": {"method": "r²SCAN+U+rVV10", "program": "dft", "energy_above_hull_meV_per_atom": 0, "band_gap_eV": 3.07, "band_gap_with_spin_orbit_eV": 3.03, "magnetic_order": "antiferromagnetic"}, "notes_on_the_results": {"notes": ["The gap with spin–orbit coupling is HSE06's, less the 0.04 eV that the coupling takes from the gap in r²SCAN+U+rVV10 on this structure."]}, "run_times": {"this_property": ["HSE06 single point with band energies (20 atoms, 12 k-points, bands at 2 k-points, spin-polarised): 35 s on 32 vCPUs (Intel Xeon)."]}}